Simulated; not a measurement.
{"formula": "PbAs2O6", "space_group": "P-31m", "property": "band gap under pressure", "method": {"name": "r²SCAN, from cells of slightly less and more volume with the shape and atoms relaxed, at 0 K", "program": "dft", "known_error": "In our tests of r²SCAN on nine mostly stiff crystals without moments, the gap's dE/d ln V was on average 1.0 eV from the measured one and its dE/dP 7 meV per GPa, though a soft crystal's error per GPa can be many times that."}, "notes": ["The slopes leave out spin–orbit coupling, which can change them.", "The remaining notes are on the crystal's structure and ground state.", "The gap in r²SCAN is typically 20 to 30% too narrow, by our tests.", "With spin–orbit coupling a gap in r²SCAN is usually too narrow, so it needn't be nearer the real one than the gap without."], "caution": "Some of these results are doubtful; see the notes after them.", "structure": {"cell": {"a": 4.889, "c": 5.528}, "sites": [["Pb", "1a", 0, 0, 0], ["As", "2d", "1/3", "2/3", 0.5], ["O", "6k", 0.3841, 0, 0.3127]], "relaxed_in": "r²SCAN", "starting_structure": "a calculated one from the Materials Project"}, "values": {"gap_slope_with_pressure_meV_per_GPa": 1.7, "gap_slope_with_log_volume_eV": -0.2, "least_direct_gap_slope_with_log_volume_eV": -0.17, "hydrostatic_bulk_modulus_GPa": 122}, "ground_state": {"method": "r²SCAN", "program": "dft", "energy_above_hull_meV_per_atom": 0, "band_gap_eV": 3.03, "band_gap_with_spin_orbit_eV": 2.86, "magnetic_order": "none"}, "notes_on_the_results": {"notes": ["With 2% less and more volume (steps of 0.02 in ln V), and the shape and atoms relaxed, the pressure changes by +2.56 and −2.32 GPa, which is a bulk modulus of 122 GPa. Each 1% of volume changes a by 0.21% and c by 0.59%.", "The r²SCAN gap changes by +1 meV when squeezed and by −7 meV when stretched, so dE/d ln V is −0.20 eV and dE/dP is 1.7 meV per GPa. The two sides differ, so that slope is rough.", "The least direct gap changes by +1 meV when squeezed and by −6 meV when stretched, so its dE/d ln V is −0.17 eV and its dE/dP is 1.4 meV per GPa. The two sides differ, so that slope is rough.", "A slope of under 1 eV in the volume is within the method's error, so even its sign is unsure."]}, "run_times": {"this_property": ["r²SCAN relaxation in a fixed cell, 5 runs (9 atoms, 448 k-points): from 7 s (1 step) to 11 s (4 steps) on 16 vCPUs (AMD EPYC), summing to 42 s.", "r²SCAN single point with band energies, 3 runs (9 atoms, bands at 37 k-points): from 9 s (96 k-points) to 10 s (81 k-points) on 4 vCPUs (AMD EPYC), summing to 29 s.", "Together these used 13 vCPU-minutes."]}}